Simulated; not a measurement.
{"formula": "Ba2Sr3Ca4", "space_group": "C2/m", "property": "electric field gradients and quadrupole couplings", "method": {"name": "r²SCAN", "program": "dft", "known_error": "In our tests on 74 crystals, 83 quadrupole couplings of various elements lay typically 10% from the measured ones, and within 25% four times in five, though small ones can be far off."}, "notes": ["The gradients are for atoms at rest. Vzz is the tensor's principal value of largest size. A coupling is the size of eQVzz/h, for the isotope's tabulated quadrupole moment Q (Stone, IAEA, INDC(NDS)-0833, 2021). A site's number counts its element's sites in the structure's order."], "caution": "Some of these results are doubtful; see the notes after them.", "structure": {"cell": {"a": 18.077, "b": 5.835, "c": 9.402, "beta": 108.56}, "sites": [["Ba", "4i", 0.3347, 0, 0.9935], ["Sr", "2a", 0, 0, 0], ["Sr", "4i", 0.1091, 0, 0.6545], ["Ca", "4i", 0.2226, 0, 0.3492], ["Ca", "4i", 0.44, 0, 0.6569]], "relaxed_in": "r²SCAN", "starting_structure": "a calculated one from the Alexandria database"}, "values": {"sites": {"Ba": {"Vzz_1e21_V_per_m2": -2.32, "asymmetry": 0.03, "isotope": "137Ba", "quadrupole_coupling_size_MHz": 13.3, "highest_NQR_line_MHz": 6.63}, "Sr1": {"Vzz_1e21_V_per_m2": -2.81, "asymmetry": 0.38, "isotope": "87Sr", "quadrupole_coupling_size_MHz": 20.7, "highest_NQR_line_MHz": 3.41}, "Sr2": {"Vzz_1e21_V_per_m2": 1.41, "asymmetry": 0.16, "isotope": "87Sr", "quadrupole_coupling_size_MHz": 10.4, "highest_NQR_line_MHz": 1.73}, "Ca1": {"Vzz_1e21_V_per_m2": -0.24, "asymmetry": 0.58, "isotope": "43Ca", "quadrupole_coupling_size_MHz": 0.237, "highest_NQR_line_MHz": 0.049}, "Ca2": {"Vzz_1e21_V_per_m2": -0.35, "asymmetry": 0.62, "isotope": "43Ca", "quadrupole_coupling_size_MHz": 0.344, "highest_NQR_line_MHz": 0.071}}}, "ground_state": {"method": "r²SCAN", "program": "dft", "energy_above_hull_meV_per_atom": 42, "magnetic_order": "none"}, "notes_on_the_results": {"notes": ["At Sr1, Sr2, Ca1 and Ca2, a coarser mesh of k-points may change the gradient by up to a quarter, or by 0.04 × 10²¹ V/m² where it is small.", "The remaining notes are on the crystal's structure and ground state.", "The crystal's relaxation moved far from the starting structure."]}, "run_times": {"this_property": ["r²SCAN single point with electric field gradients, 2 runs (9 atoms): 19 s (432 k-points) and 42 s (972 k-points) on 16 vCPUs (AMD EPYC)."]}}